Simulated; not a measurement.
{"material": "YSe on O-terminated diamond(001)", "family": "contacts to diamond", "design": {"semiconductor": "diamond", "face": "(001)", "contact": "YSe", "termination": "O"}, "name": "YSe on O-terminated diamond(001)", "semiconductor": "diamond", "semiconductor_face": "(001)", "contact": "YSe", "contact_structure": "relaxed from COD 1538958", "contact_space_group": "Fm-3m", "spin": "none, so any magnetic order is left out", "terminating_element": "O", "segregated_element": null, "method": "Periodic cells of alternating semiconductor and contact, each with two interfaces and its own orientation of the contact, which takes the strain. The learned potential PET-MAD chose each cell's endings and arrangement. Our DFT code then relaxed all but the semiconductor's middle in r²SCAN (PAW, 480 eV). A barrier joins r²SCAN's Fermi level to the bulk's HSE06 band edges through the electrostatic potential in that middle, with spin–orbit coupling in the valence edge. It and the interface energy are means of the cell's two interfaces. The interface energy is against the bulk semiconductor and the strained contact, whose strain energy is the learned potential's, at the chemical potentials given, which are in the middle of any range that is left free, and against the pure element for any added atoms. That with no reservoir has each cell at the potentials that favour it least, of those that the two crystals allow. A relaxation has settled once its forces are under 0.12 eV/Å and the next step promises under 0.03 eV, or once they are under 0.35 eV/Å and two steps have gained under 0.03 eV.", "check_against_measurements": {"summary": "This method failed its comparison with measurements on such contacts. Against published hole barriers of 38 contacts on bare or terminated diamond, it was 0.62 eV off (root mean square), and 0.31 eV too high on average. The difference between two contacts or terminations was 0.66 eV off, which ties with the 0.67 eV of predicting none. Compounds and interface energies are unchecked. That comparison came before terminated faces were made to keep their order, and a rerun of most of those cases was no better. The calculated gap is 5.30 eV, against a measured 5.47 (as quoted by Baumann and Nemanich, Journal of Applied Physics 83, 2072, 1998). So these values are this method's, and aren't known to be a real contact's.", "properties": {}}, "notes": ["with one cell, the barrier is that of the arrangement found, and another search could give a different one", "the interface energy includes the added atoms' binding, against their own gas or crystal, so it can be negative", "every interface is clean and at 0 K; the search lets the outer 3 to 4 Å of each crystal mix, which for a reactive metal can take up most or all of the contact, as that may be only 11 Å thick", "the search is short and can miss the lowest arrangement, and the barriers have no image lowering or band bending", "the k-mesh is shifted to leave out the zone's centre, so states at a band's very edge aren't sampled; a negative barrier means that the Fermi level lies in the band, and its size is rough", "VASP supplied the band edges' small steps from the k-mesh to the true extrema, and the spin–orbit shift", "each face has one terminating atom for each of its outer atoms, and the search favoured arrangements that keep that layer on it under the contact"], "electron_barrier_eV": 3.94, "hole_barrier_eV": 1.35, "hse06_band_gap_eV": 5.3, "interface_energy_J_per_m2": -4.99, "interface_energy_with_no_reservoir_J_per_m2": -4.99, "values_are": "means over the cells", "cells_without_a_result": 0, "barrier_standard_error_eV": 0.52, "barrier_standard_error_is": "from the 0.52 eV by which such a contact's cells usually scatter", "chemical_potentials_against_the_elements_eV": {"C": 0.0, "Y": -2.03, "Se": -2.03}, "cells": [{"contact_face": "(100)", "contact_strains_percent": [-2.2, -2.2], "area_angstrom2": 31.7, "formula": "C90O10Se10Y10", "electron_barrier_eV": 3.94, "hole_barrier_eV": 1.35, "interface_energy_J_per_m2": -4.99, "k_mesh": [6, 6, 1], "largest_force_eV_per_angstrom": 0.301, "relaxation_settled": true, "thickest_mixed_layer_angstrom": 0.0, "contact_atoms": 20, "contact_atoms_over_3.6_angstrom_from_the_semiconductors": 16, "structure_from_the_learned_potential": {"lattice_angstrom": [[2.518, 5.035, 0.0], [-5.035, 2.518, 0.0], [1.24, -1.369, 35.375]], "species": ["Se", "Se", "Y", "Y", "Se", "Se", "Y", "Y", "O", "O", "O", "O", "O", "C", "C", "C", "C", "C", "C", "C", "C", "C", "C", "C", "C", "C", "C", "C", "C", "C", "C", "C", "C", "C", "C", "C", "C", "C", "C", "C", "C", "C", "C", "C", "C", "C", "C", "C", "C", "C", "C", "C", "C", "C", "C", "C", "C", "C", "C", "C", "C", "C", "C", "C", "C", "C", "C", "C", "C", "C", "C", "C", "C", "C", "C", "C", "C", "C", "C", "C", "C", "C", "C", "C", "C", "C", "C", "C", "C", "C", "C", "C", "C", "C", "C", "C", "C", "C", "C", "C", "C", "C", "C", "O", "O", "O", "O", "O", "Y", "Y", "Se", "Se", "Y", "Y", "Se", "Se", "Y", "Y", "Se", "Se"], "cartesian_positions_angstrom": [[-1.559, 3.697, -14.381], [2.214, 4.942, -14.377], [0.96, 2.429, -13.5], [-0.302, 6.215, -13.519], [-0.96, 1.83, -11.419], [-2.154, 5.57, -11.312], [0.433, 4.26, -9.794], [-3.799, 3.437, -9.562], [2.196, 4.98, -8.488], [-0.024, 2.552, -8.464], [-2.551, 2.49, -8.321], [-2.78, 5.018, -8.265], [-0.32, 5.106, -8.167], [1.978, 5.022, -7.124], [-0.422, 2.544, -7.128], [-2.078, 2.52, -7.075], [-2.561, 5.029, -7.07], [0.326, 5.051, -6.988], [-0.099, 1.262, -6.29], [-2.575, 6.302, -6.283], [-2.445, 3.781, -6.247], [-0.001, 3.773, -6.209], [-2.434, 1.279, -6.188], [-3.793, 3.751, -5.418], [-1.254, 6.324, -5.395], [1.248, 3.724, -5.315], [-1.238, 3.825, -5.308], [-1.252, 1.27, -5.267], [-3.782, 2.519, -4.484], [-3.779, 5.008, -4.464], [-1.262, 5.064, -4.453], [1.264, 5.029, -4.427], [-1.25, 2.537, -4.42], [0.0, 5.036, -3.561], [-2.518, 2.518, -3.561], [-2.518, 5.036, -3.561], [0.0, 0.0, -3.561], [0.0, 2.518, -3.561], [0.0, 6.294, -2.67], [-2.518, 3.777, -2.67], [-2.518, 6.294, -2.67], [0.0, 1.259, -2.67], [0.0, 3.777, -2.67], [1.259, 3.777, -1.78], [-1.259, 1.259, -1.78], [-1.259, 3.777, -1.78], [-1.259, 6.294, -1.78], [-3.777, 3.777, -1.78], [1.259, 5.036, -0.89], [-1.259, 2.518, -0.89], [-1.259, 5.036, -0.89], [-3.777, 2.518, -0.89], [1.259, 2.518, -0.89], [-2.518, 5.036, 0.0], [0.0, 0.0, 0.0], [0.0, 2.518, 0.0], [0.0, 5.036, 0.0], [-2.518, 2.518, 0.0], [-2.518, 6.294, 0.89], [0.0, 1.259, 0.89], [0.0, 3.777, 0.89], [-2.518, 1.259, 0.89], [-2.518, 3.777, 0.89], [-1.259, 3.777, 1.78], [-1.259, 6.294, 1.78], [-3.777, 3.777, 1.78], [1.259, 3.777, 1.78], [-1.259, 1.259, 1.78], [-1.259, 5.036, 2.67], [-3.777, 2.518, 2.67], [1.259, 2.518, 2.67], [1.259, 5.036, 2.67], [-1.259, 2.518, 2.67], [0.0, 2.518, 3.561], [0.0, 5.036, 3.561], [-2.518, 2.518, 3.561], [-2.518, 5.036, 3.561], [0.0, 0.0, 3.561], [-2.514, 6.291, 4.441], [0.006, 1.264, 4.447], [-0.007, 3.783, 4.457], [-2.517, 3.768, 4.447], [-0.007, 6.292, 4.455], [1.268, 3.787, 5.307], [-3.767, 3.768, 5.321], [-1.26, 1.276, 5.34], [-1.265, 6.266, 5.351], [-1.273, 3.78, 5.375], [1.26, 2.524, 6.166], [1.268, 5.073, 6.199], [-3.792, 2.462, 6.206], [-1.258, 2.544, 6.28], [-1.283, 5.015, 6.303], [0.077, 2.533, 7.085], [2.509, 5.03, 7.092], [0.06, 5.03, 7.134], [-2.577, 2.521, 7.168], [-2.614, 5.032, 7.179], [0.332, 1.265, 7.872], [-0.045, 6.283, 7.948], [0.431, 3.778, 7.969], [-2.95, 6.312, 8.008], [-3.058, 3.759, 8.009], [-0.326, 1.326, 9.044], [-0.266, 6.271, 9.14], [-0.043, 3.742, 9.215], [-2.554, 6.322, 9.346], [-2.851, 3.711, 9.378], [-1.291, 4.716, 10.433], [-4.618, 3.003, 10.676], [-2.177, 1.697, 12.205], [-3.51, 5.465, 12.316], [0.932, 4.843, 14.379], [-2.833, 3.584, 14.41], [-1.579, 6.109, 15.275], [-0.326, 2.322, 15.281], [-0.321, 2.323, 18.14], [-1.578, 6.099, 18.138], [-2.839, 3.583, 18.128], [0.939, 4.842, 18.192]]}, "structure_relaxed_in_r2scan": {"lattice_angstrom": [[2.518, 5.035, 0.0], [-5.035, 2.518, 0.0], [1.253, -1.34, 35.472]], "species": ["Se", "Se", "Y", "Y", "Se", "Se", "Y", "Y", "O", "O", "O", "O", "O", "C", "C", "C", "C", "C", "C", "C", "C", "C", "C", "C", "C", "C", "C", "C", "C", "C", "C", "C", "C", "C", "C", "C", "C", "C", "C", "C", "C", "C", "C", "C", "C", "C", "C", "C", "C", "C", "C", "C", "C", "C", "C", "C", "C", "C", "C", "C", "C", "C", "C", "C", "C", "C", "C", "C", "C", "C", "C", "C", "C", "C", "C", "C", "C", "C", "C", "C", "C", "C", "C", "C", "C", "C", "C", "C", "C", "C", "C", "C", "C", "C", "C", "C", "C", "C", "C", "C", "C", "C", "C", "O", "O", "O", "O", "O", "Y", "Y", "Se", "Se", "Y", "Y", "Se", "Se", "Y", "Y", "Se", "Se"], "cartesian_positions_angstrom": [[-1.647, 3.639, -14.438], [2.269, 4.919, -14.438], [0.915, 2.459, -13.478], [-0.298, 6.097, -13.458], [-0.975, 1.78, -11.439], [-2.195, 5.524, -11.336], [0.449, 4.261, -9.83], [-3.805, 3.456, -9.54], [2.209, 4.976, -8.489], [-0.021, 2.545, -8.457], [-2.548, 2.496, -8.327], [-2.77, 5.014, -8.257], [-0.279, 5.096, -8.196], [1.994, 5.014, -7.124], [-0.407, 2.541, -7.122], [-2.083, 2.522, -7.079], [-2.554, 5.028, -7.059], [0.336, 5.048, -7.001], [-0.091, 1.254, -6.297], [-2.568, 6.299, -6.276], [-2.456, 3.774, -6.243], [-0.01, 3.778, -6.211], [-2.436, 1.278, -6.202], [-3.796, 3.753, -5.41], [-1.245, 6.323, -5.393], [1.243, 3.726, -5.32], [-1.246, 3.825, -5.305], [-1.249, 1.268, -5.273], [-3.784, 2.519, -4.482], [-3.781, 5.013, -4.464], [-1.261, 5.063, -4.452], [1.263, 5.026, -4.432], [-1.252, 2.534, -4.426], [0.0, 5.036, -3.561], [-2.518, 2.518, -3.561], [-2.518, 5.036, -3.561], [0.0, 0.0, -3.561], [0.0, 2.518, -3.561], [0.0, 6.294, -2.67], [-2.518, 3.777, -2.67], [-2.518, 6.294, -2.67], [0.0, 1.259, -2.67], [0.0, 3.777, -2.67], [1.259, 3.777, -1.78], [-1.259, 1.259, -1.78], [-1.259, 3.777, -1.78], [-1.259, 6.294, -1.78], [-3.777, 3.777, -1.78], [1.259, 5.036, -0.89], [-1.259, 2.518, -0.89], [-1.259, 5.036, -0.89], [-3.777, 2.518, -0.89], [1.259, 2.518, -0.89], [-2.518, 5.036, 0.0], [0.0, 0.0, 0.0], [0.0, 2.518, 0.0], [0.0, 5.036, 0.0], [-2.518, 2.518, 0.0], [-2.518, 6.294, 0.89], [0.0, 1.259, 0.89], [0.0, 3.777, 0.89], [-2.518, 1.259, 0.89], [-2.518, 3.777, 0.89], [-1.259, 3.777, 1.78], [-1.259, 6.294, 1.78], [-3.777, 3.777, 1.78], [1.259, 3.777, 1.78], [-1.259, 1.259, 1.78], [-1.259, 5.036, 2.67], [-3.777, 2.518, 2.67], [1.259, 2.518, 2.67], [1.259, 5.036, 2.67], [-1.259, 2.518, 2.67], [0.0, 2.518, 3.561], [0.0, 5.036, 3.561], [-2.518, 2.518, 3.561], [-2.518, 5.036, 3.561], [0.0, 0.0, 3.561], [-2.518, 6.289, 4.442], [-0.001, 1.265, 4.446], [-0.011, 3.783, 4.458], [-2.519, 3.771, 4.454], [0.001, 6.293, 4.458], [1.263, 3.794, 5.312], [-3.776, 3.762, 5.323], [-1.258, 1.278, 5.346], [-1.265, 6.271, 5.347], [-1.273, 3.775, 5.379], [1.267, 2.525, 6.161], [1.262, 5.078, 6.202], [-3.801, 2.462, 6.212], [-1.252, 2.541, 6.284], [-1.286, 5.016, 6.297], [0.078, 2.534, 7.089], [2.499, 5.027, 7.104], [0.05, 5.027, 7.138], [-2.575, 2.525, 7.167], [-2.611, 5.026, 7.187], [0.327, 1.265, 7.887], [-0.048, 6.287, 7.945], [0.427, 3.776, 7.971], [-2.933, 6.306, 8.015], [-3.049, 3.756, 8.021], [-0.283, 1.312, 9.085], [-0.262, 6.272, 9.141], [-0.035, 3.754, 9.218], [-2.547, 6.317, 9.349], [-2.832, 3.708, 9.388], [-1.294, 4.723, 10.428], [-4.604, 2.993, 10.723], [-2.184, 1.69, 12.236], [-3.505, 5.446, 12.35], [0.998, 4.85, 14.38], [-2.895, 3.552, 14.413], [-1.546, 6.035, 15.312], [-0.35, 2.364, 15.317], [-0.336, 2.324, 18.174], [-1.565, 6.081, 18.172], [-2.864, 3.584, 18.083], [0.962, 4.82, 18.063]]}}], "run_times": ["structure search with the learned potential PET-MAD (120 atoms): 1,217 s on 16 vCPUs (AMD EPYC).", "r²SCAN relaxation in our DFT code (120 atoms): 221 s on 16 vCPUs (Intel Xeon).", "r²SCAN single point in our DFT code (120 atoms): 389 s on 16 vCPUs (Intel Xeon)."]}